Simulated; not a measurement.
{"formula": "Ba2LaSbO6", "space_group": "C2/m", "property": "electric field gradients and quadrupole couplings", "method": {"name": "r²SCAN", "program": "dft", "known_error": "In our tests on 74 crystals, 83 quadrupole couplings of various elements lay typically 10% from the measured ones, and within 25% four times in five, though small ones can be far off."}, "notes": ["The gradients are for atoms at rest. Vzz is the tensor's principal value of largest size. A coupling is the size of eQVzz/h, for the isotope's tabulated quadrupole moment Q (Stone, IAEA, INDC(NDS)-0833, 2021). A site's number counts its element's sites in the structure's order.", "Spin–orbit coupling is left out, which can move the gradients at and beside Sb. In our tests it moved some heavy elements' by next to nothing, and Bi's in Bi₂Se₃ by over half.", "The remaining notes are on the crystal's structure and ground state.", "The gap in r²SCAN is typically 20 to 30% too narrow, by our tests."], "structure": {"cell": {"a": 10.554, "b": 6.095, "c": 6.152, "beta": 125.24}, "sites": [["Ba", "4i", 0.2481, 0, 0.7441], ["La", "2a", 0, 0, 0], ["Sb", "2d", 0, 0.5, 0.5], ["O", "4i", 0.2721, 0, 0.2139], ["O", "8j", 0.0312, 0.2689, 0.3045]], "relaxed_in": "r²SCAN", "starting_structure": "a calculated one from the Materials Project"}, "values": {"sites": {"Ba": {"Vzz_1e21_V_per_m2": -4.2, "asymmetry": 0.69, "isotope": "137Ba", "quadrupole_coupling_size_MHz": 23.9, "highest_NQR_line_MHz": 12.9}, "La": {"Vzz_1e21_V_per_m2": -2.73, "asymmetry": 0.75, "isotope": "139La", "quadrupole_coupling_size_MHz": 13.6, "highest_NQR_line_MHz": 2.74}, "Sb": {"Vzz_1e21_V_per_m2": -0.28, "asymmetry": 0.73, "Vzz_axis": "at 54° to its shortest bond (to O)", "isotope": "121Sb", "quadrupole_coupling_size_MHz": 3.62, "highest_NQR_line_MHz": 1.0}, "O1": {"Vzz_1e21_V_per_m2": 6.3, "asymmetry": 0.2, "isotope": "17O", "quadrupole_coupling_size_MHz": 3.9, "highest_NQR_line_MHz": 1.16}, "O2": {"Vzz_1e21_V_per_m2": 6.07, "asymmetry": 0.07, "isotope": "17O", "quadrupole_coupling_size_MHz": 3.76, "highest_NQR_line_MHz": 1.13}}}, "ground_state": {"method": "r²SCAN", "program": "dft", "energy_above_hull_meV_per_atom": 0, "magnetic_order": "none"}, "notes_on_the_results": {"notes": ["By Löwdin's projections, Sb's p orbital along the axis of Vzz holds 0.60 electrons, and the two across it 0.60 each on average. These counts move charge from anions to cations, so they compare only between sites with like neighbours, and to about 0.03 electron. In our tests an imbalance of under 0.2 electron followed the gradient poorly.", "The remaining notes are on the crystal's structure and ground state.", "The crystal's relaxation began in space group P2_1/c with 20 atoms in the primitive cell, and ended within 0.03 Å of the higher symmetry of space group C2/m."]}, "run_times": {"this_property": ["r²SCAN single point with electric field gradients (10 atoms, 6×6×6 k-mesh): 16 s on 4 vCPUs (AMD EPYC).", "r²SCAN single point (10 atoms, 6×6×6 k-mesh): 20 s on 4 vCPUs (AMD EPYC).", "Together these used 2.4 vCPU-minutes."]}}